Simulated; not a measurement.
{"formula": "Y4GaC2S", "space_group": "P-6m2", "property": "optical response and colour of a metal", "method": {"name": "r²SCAN", "program": "dft", "known_error": "In our tests on 21 metals, its reflectance near 633 nm missed the measured one by 4 percentage points in the median, but by 19 to 28 in copper, TiN and AuAl₂, and in an earlier test by 38 in VN."}, "notes": ["The spectrum is that of independent particles, without local fields or spin–orbit coupling. The free electrons' damping isn't calculated, but taken as 0.1 eV. The transitions between bands are smeared by 0.1 eV, and their lifetimes, which would smooth peaks and dips, are left out.", "A reflectance is a flat surface's at normal incidence, and the colour is that of its mirror reflection in daylight. They and ε are means over polarisations. The film is free-standing and has that mean ε, and the sunlight is AM1.5G. The sphere is far smaller than the wavelength, and a value for a range is a mean over photon energy. The dip is the lowest clear local minimum from 390 to 750 nm, and its place is only rough.", "These are the figures of the magnetic order that is given, and can change much with that order. The plasma energy and colour can be far off if the moments are false.", "The lowest plasmon is taken as the first energy at which ε₁ rises through zero with an ε₂ under 2, or under 5 if that zero is sharp. The strongest peak of energy loss can lie far higher. Over 8 eV ε₁ often grazes zero, so the plasmon can be many eV wide, and another zero could have counted. Its energy hasn't been tested against measurement."], "caution": "The crystal's structure or ground state is in some doubt; see the notes after the results.", "values": {"unscreened_plasma_energy_of_free_electrons_eV": 2.53, "least_unscreened_plasma_energy_over_polarisations_eV": 0.37, "polarisation_of_plasmon_and_onset": "across c", "lowest_plasmon_eV": 15.55, "interband_onset_eV": null, "reflectance_percent": {"450 nm": 26, "550 nm": 40, "633 nm": 42, "650 nm": 42}, "permittivity_at_633_nm": {"ε1": 4.2, "ε2": 11}, "dip_in_reflectance": {"wavelength_nm": 400, "reflectance_percent": 24}, "interband_ε2": {"0.5 eV": 2.2, "0.75 eV": 6.1, "1 eV": 14, "1.25 eV": 18, "1.5 eV": 14, "2 eV": 11, "3 eV": 5.1, "5 eV": 7.6}, "colour_CIELAB": {"L*": 69, "a*": -1, "b*": 18, "C*": 18}, "sunlight_absorbed_by_an_opaque_piece_percent": 59, "daylight_through_a_10_nm_film_percent": 43, "width_of_hyperbolic_range_eV": 0.29, "absorption_of_a_small_sphere_in_water_um2_per_um3": {"400 to 700 nm": 21, "700 to 1350 nm": 6.1}, "mean_interband_ε2_from_800_to_2500_nm": 12}, "structure": {"cell": {"a": 3.656, "c": 14.142}, "sites": [["Y", "2g", 0, 0, 0.3661], ["Y", "2h", "1/3", "2/3", 0.1753], ["Ga", "1a", 0, 0, 0], ["C", "2i", "2/3", "1/3", 0.2702], ["S", "1d", "1/3", "2/3", 0.5]], "relaxed_in": "r²SCAN", "starting_structure": "a calculated one from the Open Quantum Materials Database"}, "ground_state": {"method": "r²SCAN", "program": "dft", "energy_above_hull_meV_per_atom": 112, "magnetic_order": "ferromagnetic", "kind_of_order_is_decided_in_this_method": false}, "notes_on_the_results": {"notes": ["The free electrons' plasma energy is 2.53 eV (3.1 across c and 0.4 along c). The plasmon is given for light polarised across c, where the crystal conducts best. That polarisation's ε₁ first rises through zero at 0.65 eV, but with an ε₂ of 6.2 that is too damped to count as a plasmon. The lowest zero that is sharp, or has little loss, is the plasmon at 15.55 eV.", "Up to 8 eV, the mean ε₂ of the transitions between bands has local peaks of 18 at 1.3 eV and 8.1 at 4.8 eV. For light polarised across c, the ε₂ of the transitions between bands is already over 1 at 0.3 eV, the lowest energy that is looked at, so no onset is given. A clear window, in which it stays under 1 just above the plasmon, is looked for only where the plasmon lies under 5 eV.", "Between 0.5 and 5 eV, a small sphere of it in water absorbs with its most prominent peak at 2.48 eV, where its cross-section for each volume is 27 μm² per μm³ and ε is 0.83 + 5.5i for the polarisation that absorbs most. By 5 eV that cross-section has risen further, to 44. The sphere's plasmon needs ε₁ near −3.5 and a small ε₂.", "From 0.3 eV, the lowest energy that is looked at, to 0.59 eV the crystal is hyperbolic: ε₁ is negative for one polarisation and positive for another, and in both larger in size than ε₂. The loss matters least at 0.38 eV, where ε is −46 + 18i across c and 18 + 3.2i along c. Its upper end is set by the negative ε₁, and just beyond it ε is −5.3 + 6.2i across c.", "The remaining notes are on the crystal's structure and ground state.", "The magnetic order is undecided, since a rougher run with opposed spins, which are slight within the atomic spheres, ended near or below parallel spins and wasn't followed up. DFT often gives a metal weak moments that the real one lacks, so this one's may not be real."]}, "run_times": {"this_property": ["r²SCAN single point with independent-particle optics (8 atoms, 784 k-points, 105 bands, k·p interpolation between the k-points, spin-polarised): 2.2 min on 4 vCPUs (AMD EPYC)."]}}